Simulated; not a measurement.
{"formula": "CaMg(AsO4)F", "space_group": "C2/c", "property": "point defect", "of": {"defect": "Gd on Ca's site"}, "method": {"name": "HSE06 supercell at one k-point, with the atoms held where r²SCAN left them after a search in PBEsol, and corrected for its size, with the 4f electrons of Gd held in the core, as many as Gd³⁺ has", "program": "VASP 6.6.1, with our DFT code for the band gap and the permittivities, and pydefect 0.10.1 for the correction", "known_error": "This sort of defect wasn't checked systematically, but donors' levels deeper than 0.1 eV were 0.3 eV from measured ones on average, and anion vacancies' 0.5 eV; any level at which the 4f shell of Gd gains or loses an electron is missing, and so is any charge that needs one."}, "notes": ["Charges from +1 to −1 were calculated, in a supercell of 80 atoms whose images lie 10.0 Å apart. There, at one mean-value k-point, away from Γ, VASP relaxed nine defect structures with PBEsol, and then, with r²SCAN, the best at each charge that the defect held. A relaxation stops, often at its first step in the second functional, once it is predicted to gain under 4 meV more in the first or 8 meV in the second, and that gain is counted. One that runs out of steps may have up to 50 meV left. The size correction (after Kumagai and Oba) uses a static permittivity of 7.9 to 15.1 by axis.", "The 4f electrons of Gd are held in the core, so any band edge, level or trapping that they would bring is left out.", "This Gd has its usual valence at a charge of +1, so at −1 the last electrons may be trapped on the host's atoms beside it. Only the nearest neighbours are listed, so longer bonds may be left out.", "The remaining notes are on the crystal's structure and ground state.", "The gap in r²SCAN is typically 20 to 30% too narrow, by our tests."], "caution": "Some of these results are doubtful; see the notes after them.", "structure": {"cell": {"a": 6.698, "b": 8.944, "c": 7.066, "beta": 113.42}, "sites": [["Ca", "4e", 0, 0.3322, 0.25], ["Mg", "4a", 0, 0, 0], ["As", "4e", 0, 0.6787, 0.25], ["O", "8f", 0.1133, 0.2151, 0.6203], ["O", "8f", 0.179, 0.438, 0.9231], ["F", "4e", 0, 0.0818, 0.25]], "relaxed_in": "r²SCAN", "starting_structure": "a measured one from the Crystallography Open Database"}, "values": {"host_band_gap_eV": 6.32, "stable_charges": [1, -1], "transition_levels": [{"charges": "+1/-1", "above_valence_band_eV": 5.2, "below_conduction_band_eV": 1.12}]}, "ground_state": {"method": "r²SCAN", "program": "our DFT code", "energy_above_hull_meV_per_atom": 0, "magnetic_order": "none"}, "notes_on_the_results": {"notes": ["VASP then ran HSE06 on three of the defect's structures and on the perfect cell, with the atoms held. Those are the states that were stable in r²SCAN or might become so, and the hybrid hasn't tested any other charge. The valence-band top is the perfect cell's highest level, moved by r²SCAN's step from its k-point to the true top, and the gap of 6.3 eV is HSE06's by our DFT code.", "As the Fermi level rises through the gap, the defect's charge goes from +1 to −1. (+1/−1) lies 5.20 eV above the valence-band top and 1.12 eV below the conduction-band bottom. It takes more than one electron at once (negative U), and there the charge 0 lies 0.47 eV higher.", "Counting from the valence-band top, the study from r²SCAN's energies, in the same gap, has (+1/0) at 4.73 eV; (0/−1) unsettled at 5.51 eV. That study's energy at a charge of 0 isn't plain r²SCAN's, whose self-interaction tends to spread a carrier. The trapped electron's energy is taken from its orbital, as calculated in the same structure without that carrier. Not all of that study's levels are settled.", "At a charge of +1, it has 1 F at 2.27 Å and 6 O at 2.36 to 2.51 Å, where Ca had 1 F at 2.24 Å and 6 O at 2.42 to 2.63 Å. At a charge of −1, it has 5 O at 2.11 to 2.51 Å and 1 F at 2.33 Å, where Ca had 1 F at 2.24 Å and 6 O at 2.42 to 2.63 Å (of which 1 O is now 2.99 Å away), and lies 0.3 Å off the site, and one O atom has moved 0.9 Å off its site.", "With self-interaction taken out, the study in r²SCAN traps an electron 1.59 eV from the conduction-band bottom, at a charge of 0. Methods can differ by half an eV or more on such a carrier, even on one structure.", "HSE06 often makes so wide a gap too narrow, by a few tenths of an eV or, in the widest, by over 2 eV, so levels may lie further from one edge or both than is given, and one just inside the true gap may be missed."]}, "run_times": {"this_property": ["Our DFT code, r²SCAN single point (16 atoms, 48 k-points): 9 s on 4 vCPUs (AMD EPYC).", "Our DFT code, HSE06 single point (16 atoms, 30 k-points): 32 s on 16 vCPUs (AMD EPYC).", "Our DFT code, r²SCAN single point with band energies (16 atoms, 120 k-points, bands at 4 k-points): 16 s on 4 vCPUs (AMD EPYC).", "Our DFT code, r²SCAN DFPT Γ-point phonons, permittivity and Born charges with their ground state (16 atoms, 48 k-points, further k-points of its own for the field's response): 23 s on 16 vCPUs (AMD EPYC).", "pydefect, finite-size charge corrections, 18 runs: 2 to 3 s each on 4 vCPUs, summing to 41 s.", "Its runs, timed or not, include those on the perfect crystal, and the semilocal search for the defect's structures."]}}